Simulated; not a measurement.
{"formula": "Cs2CuAl3F12", "space_group": "R-3m", "property": "relaxed structure and formation energy", "method": {"name": "r²SCAN", "program": "dft", "known_error": "On oxides and halides in our tests, it missed measured formation enthalpies by 0.07 eV per atom and volumes by 1% on average. Its competing phases and elements may have used any of our builds. Put on one zero, their energies agreed within 0.13 meV per atom in nine of ten, but about one magnetic run in fifty ended in another state."}, "notes": ["A learned potential took the relaxation's first steps, and DFT finished it. No distortion of lower symmetry was looked for, except any that an order of spins or orbitals brings, so the crystal may be unstable against one.", "The hull is built from a list of measured and predicted phases of these elements, in the same method. Most of those were relaxed by a learned potential and then loosely by DFT, which in a few left the potential's cell as it was.", "In our tests the cohesive energies of 22 transition metals missed by 0.4 eV per atom on average, and a compound carries its elements' errors in proportion.", "A label such as F1 counts that element's sites, in the structure's order.", "The formation energy is relative to bcc Cs, fcc Cu, fcc Al and F₂ molecules.", "Our list of phases has no other structure of this formula, so none was compared.", "r²SCAN puts Cu's and Ag's filled d levels too high, so such a compound's gap is typically 1 to 2 eV too narrow, and can close."], "values": {"formation_energy_eV_per_atom": -3.419, "energy_above_hull_meV_per_atom": 36, "cohesive_energy_eV_per_atom": 4.9, "band_gap_eV": 1.83, "gap_is_direct": true, "least_direct_gap_eV": 1.83, "density_g_per_cm3": 4.13, "volume_Å3_per_atom": 14.25, "magnetic_order": "none", "dimensions_of_bonding": 3, "is_polar": false, "nearest_neighbours_Å": {"Al–F": 1.76, "Cu–F": 2.25, "Cs–F": 3.01}, "neighbours": {"Cs": "15 F at 3.01 to 3.54 Å [3 more F at 4.01 Å]", "Cu": "6 F at 2.25 Å [CuF₆ octahedron]", "Al": "6 F (2 at 1.76 and 4 at 1.83 Å) [AlF₆ octahedron]", "F1": "2 Al at 1.83 Å (147° apart) and 2 Cs at 3.27 and 3.43 Å", "F2": "1 Al at 1.76 Å, 1 Cu at 2.25 Å (Al–F–Cu 129°) and 3 Cs (1 at 3.01 and 2 at 3.54 Å)"}, "shortest_distances_of_other_pairs_Å": {"Al–Al": 3.51, "Cu–Al": 3.63}, "lowest_mixture_of_other_formulas": [{"formula": "CsAlF4", "space_group": "P-62m", "share_of_atoms": 0.5, "formation_energy_eV_per_atom": -3.653, "structure_is_from": "the Materials Project"}, {"formula": "CsCuAlF6", "space_group": "Pnma", "share_of_atoms": 0.25, "formation_energy_eV_per_atom": -3.073, "structure_is_from": "the Materials Project"}, {"formula": "AlF3", "space_group": "R-3c", "share_of_atoms": 0.222, "formation_energy_eV_per_atom": -3.87, "structure_is_from": "the Materials Project"}, {"formula": "Cu", "share_of_atoms": 0.028}], "energy_above_that_mixture_meV_per_atom": 36}, "structure": {"cell": {"a": 7.012, "c": 18.074}, "sites": [["Cs", "6c", 0, 0, 0.3786], ["Cu", "3a", 0, 0, 0], ["Al", "9d", 0.5, 0, 0.5], ["F", "18h", 0.1251, 0.8749, 0.1733], ["F", "18h", 0.1541, 0.8459, 0.9305]], "relaxed_in": "r²SCAN", "before_relaxation": {"source": "a calculated one from the Alexandria database", "space_group": "R-3m", "cell": {"a": 7.115, "c": 18.385}, "sites": [["Cs", "6c", 0, 0, 0.3772], ["Cu", "3a", 0, 0, 0], ["Al", "9d", 0.5, 0, 0.5], ["F", "18h", 0.1251, 0.8749, 0.1731], ["F", "18h", 0.1549, 0.8451, 0.93]]}}, "notes_on_the_results": {"notes": ["Through its 6 F, Cu shares corners with 6 Al. Through its 6 F, Al shares corners with 2 Cu and 4 Al (Al–F–Al 147°). That count leaves out Cs.", "No moments survive from a start with parallel spins.", "The band gap is direct, at Γ. The valence bands are as high at the zone-boundary point k = (0, 0.5, 1), to within 0.01 eV. Here k is in the reciprocal axes of the conventional cell."]}, "run_times": {"relaxation_and_ground_state": ["The learned potential PET-MAD, first guess at the structure, which DFT may not use (18 atoms): 11 s on 4 vCPUs (AMD EPYC).", "r²SCAN single point, 2 runs (18 atoms): 18 s (50 k-points, spin-polarised) and 18 s (162 k-points) on 4 vCPUs (Intel Xeon).", "r²SCAN relaxation (18 atoms, 50 k-points, 5 steps): 15 s on 4 vCPUs (Intel Xeon).", "r²SCAN single point with band energies, 2 runs (18 atoms, 50 k-points): 13 s (bands at 9 k-points) and 17 s (bands at 32 k-points) on 4 vCPUs (Intel Xeon).", "Together these used 6.1 vCPU-minutes."]}}